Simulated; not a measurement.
{"formula": "Li3VO4", "space_group": "Pmn2_1", "property": "effective masses", "method": {"name": "r²SCAN without spin–orbit coupling or phonons, as the bare bands' conductivity masses, averaged over each edge's carriers at 300 K", "program": "The DFT code and BoltzTraP2 26.3.1"}, "notes": ["A carrier's mass is the harmonic mean over directions.", "The distance to the next band is the least at one k-point, among the states within 0.1 eV of the edge.", "Coordinates of k are in the reciprocal axes of the conventional cell.", "The remaining notes are on the crystal's structure and ground state.", "In a chromate or an alkali metal's vanadate, the gap in r²SCAN can be too wide, as four were by 15 to 23% in our tests."], "caution": "Some of these results are doubtful; see the notes after them.", "values": {"electron_mass_mₑ": 18, "electron_masses_by_direction_mₑ": {"along a": 13, "along c": 14, "along b": 42}, "electron_density_of_states_mass_mₑ": 25, "effective_density_of_conduction_states_at_300_K_per_cm3": 3.2e+21, "conduction_bottom_at": "zone-boundary point k = (0.5, 0, 0.5)", "distance_to_the_next_conduction_band_eV": 0.0, "hole_mass_mₑ": 5.1, "hole_masses_by_direction_mₑ": {"along c": 4.4, "along a": 5.5, "along b": 5.7}, "hole_density_of_states_mass_mₑ": 6.4, "effective_density_of_valence_states_at_300_K_per_cm3": 4.1e+20, "valence_top_at": "zone-boundary point k = (0, 0.5, 0)", "distance_to_the_next_valence_band_eV": 0.0}, "structure": {"cell": {"a": 6.286, "b": 5.413, "c": 4.923}, "sites": [["Li", "2a", 0, 0.1675, 0], ["Li", "4b", 0.2475, 0.3322, 0.4996], ["V", "2a", 0, 0.8303, 0.4907], ["O", "2a", 0, 0.1313, 0.5988], ["O", "2a", 0, 0.8274, 0.1436], ["O", "4b", 0.2247, 0.6802, 0.6005]], "relaxed_in": "r²SCAN", "starting_structure": "a measured one from the Crystallography Open Database"}, "ground_state": {"method": "r²SCAN", "program": "dft", "energy_above_hull_meV_per_atom": 0, "magnetic_order": "none"}, "notes_on_the_results": {"notes": ["Two bands meet at the conduction bottom."], "on_the_method": {"known_error": "We have no test on bands as narrow as its electrons' and holes', whose masses depend strongly on the functional, and whose real carriers often hop as small polarons."}}, "run_times": {"this_property": ["r²SCAN single point with band energies, 3 runs (16 atoms, 72 k-points): from 8 s (bands at 1 k-point) to 17 s (bands at 63 k-points) on 4 vCPUs (AMD EPYC), summing to 40 s.", "r²SCAN single point with band energies, 4 runs (16 atoms, 72 k-points): from 7 s (bands at 165 k-points) to 18 s (bands at 320 k-points) on 16 vCPUs (AMD EPYC), summing to 49 s.", "BoltzTraP2, band interpolation and Boltzmann transport (16 atoms, 10 bands, 518 irreducible k-points): 28 s on 4 vCPUs (AMD EPYC).", "Together these used 18 vCPU-minutes."]}}